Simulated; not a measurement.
{"formula": "CuP4I", "space_group": "P2_1", "property": "relaxed structure and formation energy", "method": {"name": "r²SCAN", "program": "dft", "known_error": "On compounds other than oxides and halides in our tests, it missed measured formation enthalpies by 0.06 eV per atom and volumes by 1.6% on average. Its competing phases and elements may have used any of our builds. Put on one zero, their energies agreed within 0.13 meV per atom in nine of ten, but about one magnetic run in fifty ended in another state."}, "notes": ["A learned potential took the relaxation's first steps, and DFT finished it. No distortion of lower symmetry was looked for, except any that an order of spins or orbitals brings, so the crystal may be unstable against one.", "The values with spin–orbit coupling rest on a further run, with no atom moved. All the others leave it out.", "The hull is built from a list of measured and predicted phases of these elements, in the same method. Most of those were relaxed by a learned potential and then loosely by DFT, which in a few left the potential's cell as it was.", "In our tests the cohesive energies of 22 transition metals missed by 0.4 eV per atom on average, and a compound carries its elements' errors in proportion.", "A label such as Cu1 counts that element's sites, in the structure's order.", "The formation energy is relative to fcc Cu, black P (measured enthalpies usually start from red P or else from white P, which lies higher) and solid I₂.", "Our list of phases has no other structure of this formula, so none was compared.", "r²SCAN binds monovalent Cu in halides too weakly against divalent Cu and the metal, by 0.3 to 0.5 eV for each Cu atom in our tests against measurement. So it makes the real CuCl, CuBr and CuI unstable, and halides with less Cu too stable.", "r²SCAN puts Cu's and Ag's filled d levels too high, so such a compound's gap is typically 0.6 to 1.1 eV too narrow, and can close."], "structure": {"cell": {"a": 9.791, "b": 13.952, "c": 13.094, "beta": 108.97}, "sites": [["Cu", "2a", 0.0086, 0, 0.4259], ["Cu", "2a", 0.0974, 0.7096, 0.4395], ["Cu", "2a", 0.2067, 0.1564, 0.2117], ["Cu", "2a", 0.208, 0.882, 0.1446], ["Cu", "2a", 0.2121, 0.4327, 0.3509], ["Cu", "2a", 0.2123, 0.6064, 0.0109], ["P", "2a", 0.2329, 0.0585, 0.9439], ["P", "2a", 0.2333, 0.9844, 0.4303], ["P", "2a", 0.304, 0.7556, 0.4236], ["P", "2a", 0.3079, 0.2845, 0.9883], ["P", "2a", 0.306, 0.8862, 0.3262], ["P", "2a", 0.3154, 0.153, 0.0846], ["P", "2a", 0.3203, 0.8492, 0.8824], ["P", "2a", 0.3252, 0.1905, 0.5314], ["P", "2a", 0.3322, 0.9301, 0.0362], ["P", "2a", 0.3326, 0.111, 0.3815], ["P", "2a", 0.3492, 0.7009, 0.9462], ["P", "2a", 0.352, 0.3387, 0.4811], ["P", "2a", 0.386, 0.0881, 0.8502], ["P", "2a", 0.386, 0.9528, 0.598], ["P", "2a", 0.4088, 0.5276, 0.3986], ["P", "2a", 0.4088, 0.511, 0.0561], ["P", "2a", 0.4331, 0.4753, 0.8986], ["P", "2a", 0.4364, 0.5622, 0.5695], ["P", "2a", 0.449, 0.6236, 0.8361], ["P", "2a", 0.4524, 0.6734, 0.3516], ["P", "2a", 0.4582, 0.4141, 0.6403], ["P", "2a", 0.4576, 0.3665, 0.128], ["P", "2a", 0.4662, 0.2354, 0.9093], ["P", "2a", 0.4659, 0.8054, 0.5777], ["I", "2a", 0.003, 0.0195, 0.1324], ["I", "2a", 0.0021, 0.0314, 0.6288], ["I", "2a", 0.0943, 0.6744, 0.6373], ["I", "2a", 0.1046, 0.3337, 0.1777], ["I", "2a", 0.1037, 0.7078, 0.1281], ["I", "2a", 0.1077, 0.3342, 0.6524]], "relaxed_in": "r²SCAN", "before_relaxation": {"source": "a calculated one from the Materials Project", "space_group": "P2_1", "cell": {"a": 9.841, "b": 13.957, "c": 13.169, "beta": 109.1}, "sites": [["Cu", "2a", 0.0057, 0, 0.4236], ["Cu", "2a", 0.0956, 0.7098, 0.4387], ["Cu", "2a", 0.2049, 0.1561, 0.2099], ["Cu", "2a", 0.2064, 0.8821, 0.1423], ["Cu", "2a", 0.2092, 0.4328, 0.3481], ["Cu", "2a", 0.211, 0.6061, 0.0123], ["P", "2a", 0.2314, 0.0594, 0.94], ["P", "2a", 0.2335, 0.9843, 0.4295], ["P", "2a", 0.3047, 0.7556, 0.4223], ["P", "2a", 0.3084, 0.2859, 0.9881], ["P", "2a", 0.3077, 0.8869, 0.3252], ["P", "2a", 0.3143, 0.1527, 0.0823], ["P", "2a", 0.319, 0.8482, 0.8796], ["P", "2a", 0.3241, 0.1906, 0.5314], ["P", "2a", 0.33, 0.9301, 0.0323], ["P", "2a", 0.333, 0.1117, 0.3816], ["P", "2a", 0.3496, 0.7001, 0.9462], ["P", "2a", 0.3513, 0.3395, 0.4811], ["P", "2a", 0.3854, 0.0895, 0.8478], ["P", "2a", 0.3859, 0.9525, 0.5975], ["P", "2a", 0.4093, 0.5275, 0.3984], ["P", "2a", 0.4107, 0.5114, 0.0582], ["P", "2a", 0.4359, 0.474, 0.9019], ["P", "2a", 0.4361, 0.5638, 0.5684], ["P", "2a", 0.4505, 0.6224, 0.8375], ["P", "2a", 0.4536, 0.6737, 0.3507], ["P", "2a", 0.4563, 0.4152, 0.64], ["P", "2a", 0.4586, 0.3658, 0.13], ["P", "2a", 0.467, 0.2371, 0.9097], ["P", "2a", 0.4667, 0.8047, 0.5765], ["I", "2a", 0.0026, 0.0189, 0.1331], ["I", "2a", 0.003, 0.0311, 0.6281], ["I", "2a", 0.0982, 0.6743, 0.6377], ["I", "2a", 0.1032, 0.3337, 0.1751], ["I", "2a", 0.1039, 0.7071, 0.1303], ["I", "2a", 0.1106, 0.3337, 0.6531]]}}, "values": {"formation_energy_eV_per_atom": -0.127, "energy_above_hull_meV_per_atom": 11, "cohesive_energy_eV_per_atom": 3.24, "band_gap_eV": 0.99, "gap_is_direct": true, "least_direct_gap_eV": 0.99, "density_g_per_cm3": 3.7, "volume_Å3_per_atom": 23.49, "magnetic_order": "none", "formation_energy_with_spin_orbit_eV_per_atom": -0.123, "band_gap_with_spin_orbit_eV": 0.9, "least_direct_gap_with_spin_orbit_eV": 0.9, "dimensions_of_bonding": 3, "is_polar": true, "nearest_neighbours_Å": {"Cu–P": 2.19, "P–P": 2.19, "Cu–I": 2.56}, "neighbours": {"Cu1 and Cu2": "1 P at 2.19 to 2.20 Å and 3 I at 2.63 to 2.71 Å [CuPI₃, with angles of 92 to 128°]", "Cu3 and Cu4": "2 P at 2.25 to 2.26 Å (119 to 122° apart) and 2 I at 2.62 to 2.74 Å [CuP₂I₂, with angles of 95 to 122°]", "Cu5 and Cu6": "2 P at 2.23 to 2.25 Å (83° apart) and 2 I at 2.56 to 2.62 Å [CuP₂I₂, with angles of 83 to 131°]", "P1, P4, P7, P8, P17, P18, P20, P22, P23 and P24": "3 P at 2.19 to 2.28 Å", "P2, P3, P5, P9, P10, P11, P12, P15 and P16": "1 Cu at 2.19 to 2.26 Å and 3 P at 2.20 to 2.28 Å", "P6": "3 P (1 at 2.19, 1 at 2.21 and 1 at 2.24 Å) and 1 Cu at 2.25 Å", "P13, P14, P19 and P21": "3 P at 2.24 to 2.26 Å", "I1 and I2": "3 Cu at 2.59 to 2.74 Å", "I3, I4, I5 and I6": "2 Cu at 2.56 to 2.66 Å (89 to 110° apart)"}, "shortest_distances_of_other_pairs_Å": {"Cu–Cu": 3.73}, "lowest_mixture_of_other_formulas": [{"formula": "Cu2P7", "space_group": "C2/m", "share_of_atoms": 0.585, "formation_energy_eV_per_atom": -0.154, "structure_is_from": "the Materials Project"}, {"formula": "Cu3P15I2", "space_group": "P2_1/c", "share_of_atoms": 0.244, "formation_energy_eV_per_atom": -0.13, "structure_is_from": "the Materials Project"}, {"formula": "PI5", "space_group": "Pbcm", "share_of_atoms": 0.171, "formation_energy_eV_per_atom": -0.098, "structure_is_by_analogy": true}], "energy_above_that_mixture_meV_per_atom": 11}, "notes_on_the_results": {"notes": ["Through their 1 P and 3 I, Cu1 and Cu2 each share an edge with 1 Cu, and corners with 2 Cu (Cu–I–Cu 103 to 108°). Through their 2 P and 2 I, Cu3 to Cu6 each share corners with 3 Cu (Cu–I–Cu 92 to 140°).", "The relaxed crystal is itself among the listed phases, one from the Materials Project, and the Materials Project or the COD lists a sample in its space group.", "No moments survive from a start with parallel spins.", "The band gap is direct, at Γ."]}, "run_times": {"relaxation_and_ground_state": ["The learned potential PET-MAD, first guess at the structure, which DFT may not use (72 atoms): 17 s on 4 vCPUs (Intel Xeon).", "r²SCAN single point, 4 runs (72 atoms): from 27 s (8 k-points) to 2.1 min (32 k-points) on 16 vCPUs (Intel Xeon), summing to 4.4 min.", "r²SCAN relaxation (72 atoms, 16 k-points, 7 steps): 1.8 min on 16 vCPUs (Intel Xeon).", "r²SCAN single point with band energies, 2 runs (72 atoms, 20 k-points): 81 s (bands at 5 k-points) and 5.8 min (bands at 50 k-points) on 16 vCPUs (Intel Xeon).", "r²SCAN+SOC single point with band energies (72 atoms, 8 k-points, bands at 10 k-points): 5.3 min on 16 vCPUs (Intel Xeon).", "Together these used 5.0 vCPU-hours."]}}